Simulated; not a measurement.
{"formula": "Ti5Ga4", "space_group": "P6_3/mcm", "property": "optical response and colour of a metal", "method": {"name": "r²SCAN", "program": "dft", "known_error": "In our tests on 21 metals, its reflectance near 633 nm missed the measured one by 4 percentage points in the median, but by 19 to 28 in copper, TiN and AuAl₂, and in an earlier test by 38 in VN."}, "notes": ["The spectrum is that of independent particles, without local fields or spin–orbit coupling. The free electrons' damping isn't calculated, but taken as 0.1 eV. The transitions between bands are smeared by 0.1 eV, and their lifetimes, which would smooth peaks and dips, are left out.", "A reflectance is a flat surface's at normal incidence, and the colour is that of its mirror reflection in daylight. They and ε are means over polarisations. The film is free-standing and has that mean ε, and the sunlight is AM1.5G. The sphere is far smaller than the wavelength, and a value for a range is a mean over photon energy.", "These are the figures of the magnetic order that is given, and can change much with that order. The plasma energy and colour can be far off if the moments are false.", "The lowest plasmon is taken as the first energy at which ε₁ rises through zero with an ε₂ under 2, or under 5 if that zero is sharp. The strongest peak of energy loss can lie far higher. Over 8 eV ε₁ often grazes zero, so the plasmon can be many eV wide, and another zero could have counted. Its energy hasn't been tested against measurement.", "The remaining notes are on the crystal's structure and ground state.", "r²SCAN can give a metal moments that are too large, or that the real one lacks, and can choose the wrong order."], "caution": "The crystal's structure or ground state is in some doubt; see the notes after the results.", "structure": {"cell": {"a": 7.831, "c": 5.423}, "sites": [["Ti", "4d", "1/3", "2/3", 0], ["Ti", "6g", 0.2807, 0, 0.25], ["Ga", "2b", 0, 0, 0], ["Ga", "6g", 0.6196, 0, 0.25]], "relaxed_in": "r²SCAN", "starting_structure": "a measured one from the Crystallography Open Database"}, "values": {"unscreened_plasma_energy_of_free_electrons_eV": 2.42, "least_unscreened_plasma_energy_over_polarisations_eV": 1.75, "polarisation_of_plasmon_and_onset": "along c", "lowest_plasmon_eV": 17.44, "interband_onset_eV": null, "reflectance_percent": {"450 nm": 48, "550 nm": 49, "633 nm": 52, "650 nm": 53}, "permittivity_at_633_nm": {"ε1": -0.25, "ε2": 18}, "interband_ε2": {"0.5 eV": 66, "0.75 eV": 38, "1 eV": 32, "1.25 eV": 30, "1.5 eV": 24, "2 eV": 17, "3 eV": 13, "5 eV": 9.1}, "plasmonic_quality_−ε1/ε2_at_633_nm": 0.01, "colour_CIELAB": {"L*": 75, "a*": 2, "b*": 1, "C*": 2}, "sunlight_absorbed_by_an_opaque_piece_percent": 45, "daylight_through_a_10_nm_film_percent": 27, "width_of_hyperbolic_range_eV": 0.0, "absorption_of_a_small_sphere_in_water_um2_per_um3": {"400 to 700 nm": 16, "700 to 1350 nm": 5.3}, "mean_interband_ε2_from_800_to_2500_nm": 35}, "ground_state": {"method": "r²SCAN", "program": "dft", "energy_above_hull_meV_per_atom": 18, "magnetic_order": "ferromagnetic", "kind_of_order_is_decided_in_this_method": false}, "notes_on_the_results": {"notes": ["The free electrons' plasma energy is 2.42 eV (1.7 across c and 3.4 along c). The plasmon is given for light polarised along c, where the crystal conducts best. That polarisation's ε₁ first rises through zero at 1.20 eV, but with an ε₂ of 24 that is too damped to count as a plasmon. The lowest zero that is sharp, or has little loss, is the plasmon at 17.44 eV.", "Up to 8 eV, the mean ε₂ of the transitions between bands has a local peak of 14 at 6.2 eV. For light polarised along c, the ε₂ of the transitions between bands is already over 1 at 0.3 eV, the lowest energy that is looked at, so no onset is given. A clear window, in which it stays under 1 just above the plasmon, is looked for only where the plasmon lies under 5 eV.", "At 633 nm, by axis, ε is −0.53 + 20i across c and 0.31 + 15i along c. Depending on the polarisation, it reflects 54% across c and 48% along c, a contrast of 6 points.", "The absorption of a small sphere of it in water has no strong, clear peak between 0.5 and 5 eV, but rises to 39 μm² per μm³ by 5 eV. The sphere's plasmon needs ε₁ near −3.5 and a small ε₂.", "From 0.64 eV to 1.20 eV, ε₁ is negative for one polarisation and positive for another, and that is the widest of several such stretches. But to count as hyperbolic it has to be larger in size than ε₂ in both, and no such range is 0.05 eV wide. Within that stretch it comes nearest at 0.94 eV, where ε is 8.3 + 35i across c and −6.7 + 27i along c.", "The remaining notes are on the crystal's structure and ground state.", "The magnetic order is undecided, since the lowest states are too close to rank with confidence."]}, "run_times": {"this_property": ["r²SCAN single point with independent-particle optics (18 atoms, 480 k-points, 137 empty bands, spin-polarised): 66 min on 16 vCPUs (AMD EPYC)."]}}